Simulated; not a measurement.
{"formula": "C26H24CoN10O4S4", "space_group": "P-1", "property": "magnetic ordering temperature, exchange couplings and magnons", "method": {"name": "r²SCAN+rVV10 fit to collinear orders' energies, with a classical Monte Carlo", "program": "The DFT code and UppASD 6.0.2", "known_error": "On insulators in our tests, it came within a quarter of the measured ordering temperature for 8 of 17, and was mostly too high."}, "notes": ["These values belong to the calculated collinear order, which may well not be the real one, and another order would have others.", "The couplings are from the energies of collinear orders, with the relaxed crystal held. 14 runs were made, in cells of up to 138 atoms. The k-meshes have 16 to 20 points.", "The model leaves out anisotropy, which can hold a collinear order against a small gain.", "The Curie–Weiss temperature is much rougher than an ordering temperature, and can have the wrong sign where couplings compete.", "A coupling's neighbours are the number of such pairs that an atom of its first site has, on average.", "With the same couplings, quantum spins S would have mean-field and Curie–Weiss temperatures (S + 1)/S times as large as these classical ones.", "The remaining notes are on the crystal's structure and ground state.", "Without a U, the gap in r²SCAN+rVV10 of a compound with moments on an open d shell can be several times too narrow.", "r²SCAN+rVV10 can choose the wrong magnetic order, or give one to a crystal that really has none."], "caution": "Some of these results are doubtful; see the notes after them.", "values": {"curie_temperature_K": null, "mean_field_temperature_K": null, "curie_weiss_temperature_K": -0.11, "model_keeps_the_order": false, "magnon_bandwidth_meV": null, "mean_spins_with_what_they_induce_μB": {"Co": 3.0}, "chief_couplings": [{"pair": "Co–Co", "distance_Å": 6.9, "neighbours": 2, "J_meV": -0.02}, {"pair": "Co–Co", "distance_Å": 8.11, "neighbours": 2, "J_meV": 0.01}]}, "structure": {"cell": {"a": 6.898, "b": 8.114, "c": 14.703, "alpha": 107.14, "beta": 92.63, "gamma": 112.62}, "sites": [["Co", "1a", 0, 0, 0], ["C", "2i", 0.0412, 0.9295, 0.1909], ["C", "2i", 0.0144, 0.116, 0.7276], ["C", "2i", 0.0828, 0.658, 0.6373], ["C", "2i", 0.2084, 0.704, 0.5699], ["C", "2i", 0.2322, 0.7295, 0.9794], ["C", "2i", 0.2216, 0.1507, 0.7101], ["C", "2i", 0.291, 0.0875, 0.8545], ["C", "2i", 0.2861, 0.1939, 0.6241], ["C", "2i", 0.3509, 0.6425, 0.7271], ["C", "2i", 0.3623, 0.1379, 0.7761], ["C", "2i", 0.4154, 0.7145, 0.5815], ["C", "2i", 0.4504, 0.2511, 0.4905], ["C", "2i", 0.4887, 0.6872, 0.6638], ["O", "2i", 0.1616, 0.5357, 0.1899], ["O", "2i", 0.2533, 0.2475, 0.0932], ["N", "2i", 0.093, 0.0547, 0.8715], ["N", "2i", 0.1497, 0.6247, 0.7138], ["N", "2i", 0.1631, 0.2101, 0.5593], ["N", "2i", 0.1945, 0.8633, 0.9925], ["N", "2i", 0.2558, 0.2429, 0.4843], ["H", "2i", 0.0792, 0.3533, 0.372], ["H", "2i", 0.0996, 0.8746, 0.3213], ["H", "2i", 0.0406, 0.4763, 0.221], ["H", "2i", 0.0956, 0.5562, 0.1372], ["H", "2i", 0.1415, 0.7281, 0.5094], ["H", "2i", 0.199, 0.9555, 0.1736], ["H", "2i", 0.2176, 0.355, 0.1269], ["H", "2i", 0.3817, 0.3026, 0.0675], ["H", "2i", 0.3937, 0.0705, 0.9056], ["H", "2i", 0.4022, 0.6177, 0.7908], ["H", "2i", 0.3506, 0.3018, 0.3223], ["H", "2i", 0.5269, 0.1697, 0.7681], ["S", "2i", 0.2827, 0.544, 0.9623], ["S", "2i", 0.4656, 0.7781, 0.4052]], "relaxed_in": "r²SCAN+rVV10", "starting_structure": "a measured one from the Crystallography Open Database"}, "ground_state": {"method": "r²SCAN+rVV10", "program": "dft", "energy_above_hull_meV_per_atom": 237, "magnetic_order": "ferromagnetic", "kind_of_order_is_decided_in_this_method": false}, "notes_on_the_results": {"notes": ["They are fitted to E = −Σ J e·e over pairs of unit vectors, so a positive J favours parallel spins. There are 4 couplings, out to 14.4 Å, which take in those of longer bonds. Of the couplings, 2 are too small to tell from none, and taken as none. The fit misses the energies by 0.00 meV per spin, where those energies span 0.08 meV per spin. One of the orders lies 0.05 meV per spin below the calculated order.", "All of one atom's couplings add up to: Co −0.03 meV.", "Cooled in UppASD, the model ends in a spiral or canted state, 0.05 meV per spin below this order. In that state the Co–Co pairs at 6.90 Å that are parallel in this order have a mean cosine of −1.00.", "In a classical Monte Carlo (UppASD) the cooled state orders at 0.11 K, against 0.28 K in mean field. Since that state isn't the collinear order that was calculated, neither of its temperatures is given as a value. In one direction its order has next to no stiffness, since its layers or chains are hardly coupled or since couplings cancel, and a lone layer or chain of such spins never quite orders. So the Monte Carlo's figure is only an estimate: the temperature at which the order spreads across the finite sample that was simulated, or across one of its layers. Whether and where the real crystal orders would depend on its anisotropy and on quantum fluctuations, which are left out.", "The remaining notes are on the crystal's structure and ground state.", "Its volume ends 7% smaller than in the measured structure from which it began. The calculation leaves out thermal and zero-point expansion.", "The magnetic order is undecided, since the lowest states are too close to rank with confidence.", "With one of its ions in another spin state, the crystal lies lower than in the state to which the values belong."]}, "run_times": {"this_property": ["r²SCAN+rVV10 single point, 14 runs (138 atoms, spin-polarised): from 46 s to 2.7 min (both of those: 16 k-points) on 16 vCPUs, summing to 23 min.", "UppASD, classical Heisenberg Monte Carlo temperature scan with the model's ground state (1 spin and 2 couplings per cell, supercells of some thousands of spins): 36 s on 16 vCPUs (AMD EPYC).", "Together these used 6.3 vCPU-hours."]}}